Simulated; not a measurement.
{"formula": "RbPtTeO6", "space_group": "P312", "property": "electric field gradients and quadrupole couplings", "method": {"name": "r²SCAN", "program": "dft", "known_error": "In our tests on 74 crystals, none a known magnet or with a U, 83 quadrupole couplings lay typically 10% from the measured ones, but small ones can be far off, and in four salts with nearly degenerate d orbitals Fe's Mössbauer splittings were mostly 1.6 to 3 times too large."}, "notes": ["The gradients are for atoms at rest. Vzz is the tensor's principal value of largest size. A coupling is the size of eQVzz/h, for the isotope's tabulated quadrupole moment Q (Stone, IAEA, INDC(NDS)-0833, 2021).", "Spin–orbit coupling is left out, which can move the gradients at and beside Pt and Te. In our tests it moved some heavy elements' by next to nothing, and Bi's in Bi₂Se₃ by over half.", "The remaining notes are on the crystal's structure and ground state.", "The ground state's two gaps alone don't show whether spin–orbit coupling has inverted the bands.", "Without a U, r²SCAN can turn an insulating oxide or halide with moments into a metal.", "r²SCAN can give a metal moments that are too large, or that the real one lacks, and can choose the wrong order."], "caution": "Some of these results are doubtful; see the notes after them.", "values": {"sites": {"Rb": {"Vzz_1e21_V_per_m2": -6.99, "asymmetry": 0.11, "Vzz_axis": "along c", "isotope": "87Rb", "quadrupole_coupling_size_MHz": 22.6, "highest_NQR_line_MHz": 11.3}, "Pt": {"Vzz_1e21_V_per_m2": null}, "Te": {"Vzz_1e21_V_per_m2": 10.8, "asymmetry": 0.22}, "O": {"Vzz_1e21_V_per_m2": -13.4, "asymmetry": 0.71, "isotope": "17O", "quadrupole_coupling_size_MHz": 8.31, "highest_NQR_line_MHz": 2.31}}}, "structure": {"cell": {"a": 5.213, "c": 6.41}, "sites": [["Rb", "1a", 0, 0, 0], ["Pt", "1d", "1/3", "2/3", 0.5], ["Te", "1f", "2/3", "1/3", 0.5], ["O", "6l", 0.3783, 0.0047, 0.6696]], "relaxed_in": "r²SCAN", "starting_structure": "a calculated one from the Alexandria database"}, "ground_state": {"method": "r²SCAN", "program": "dft", "energy_above_hull_meV_per_atom": 40, "magnetic_order": "ferromagnetic", "kind_of_order_is_decided_in_this_method": false}, "notes_on_the_results": {"notes": ["In 10²¹ V/m², Vzz comes out as −19.7 (asymmetry 0.28) at Pt. That isn't given as a value, since it's what is left of large parts that cancel, on which our codes have disagreed.", "At Te and O, a coarser mesh of k-points may change the gradient by up to a quarter, or by 0.04 × 10²¹ V/m² where it is small.", "The gradients are those of the magnetic state, whose order, uneven filling of the orbitals or slight distortion can give a site a gradient or an asymmetry that the structure's symmetry forbids. Where it makes a site's atoms differ, the largest is given. Vzz runs from −13.4 to +8.9 at O. An NQR line leaves out the hyperfine field of that order, which would split it.", "The remaining notes are on the crystal's structure and ground state.", "The magnetic order is undecided, since the lowest states are too close to rank with confidence.", "A distortion to a lower symmetry strains the crystal by up to 1.7% and shifts atoms by up to 0.04 Å, which is averaged out in the structure that is given."]}, "run_times": {"this_property": ["r²SCAN single point with electric field gradients, 2 runs (9 atoms, spin-polarised): 57 s (1,296 k-points) and 1.7 min (2,816 k-points) on 16 vCPUs (AMD EPYC)."]}}